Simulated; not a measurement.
{"formula": "SrMn2(P2O7)2", "space_group": "P-1", "property": "relaxed structure and formation energy", "method": {"name": "r²SCAN+U (U = 1.7 eV on Mn)", "program": "dft", "known_error": "On oxides and halides with a U in our tests, it missed measured formation enthalpies by 0.03 eV per atom and volumes by 1% on average. Its competing phases and elements may have used any of our builds. Put on one zero, their energies agreed within 0.13 meV per atom in nine of ten, but about one magnetic run in fifty ended in another state."}, "notes": ["A learned potential took the relaxation's first steps, and DFT finished it. No distortion of lower symmetry was looked for, except any that an order of spins or orbitals brings, so the crystal may be unstable against one.", "The hull is built from a list of measured and predicted phases of these elements, in the same method. Most of those were relaxed by a learned potential and then loosely by DFT, which in a few left the potential's cell as it was.", "The energies of the metals with a U, and of O₂, F₂ and Cl₂, each have a shift that is fitted to measured formation enthalpies.", "A label such as Mn1 counts that element's sites, in the structure's order.", "The formation energy is relative to fcc Sr (ferromagnetic in r²SCAN, unlike the real metal; the moments lower that metal by about 8 meV per Sr atom), Mn's fitted energy, black P (measured enthalpies usually start from red P or else from white P, which lies higher) and O₂'s fitted energy.", "Our list of phases has no other structure of this formula, so none was compared.", "Its gap is called direct or indirect in the zone of the magnetic cell, which is twice as large as the crystal's primitive cell and folds its bands.", "In our tests on oxides, the gap in r²SCAN with a U missed measured ones by 0.5 eV on average, and was about as often too wide as too narrow.", "r²SCAN+U can choose the wrong magnetic order, or give one to a crystal that really has none."], "caution": "Some of these results are doubtful; see the notes after them.", "values": {"formation_energy_eV_per_atom": -2.561, "energy_above_hull_meV_per_atom": 0, "band_gap_eV": 1.61, "gap_is_direct": true, "least_direct_gap_eV": 1.61, "density_g_per_cm3": 3.52, "volume_Å3_per_atom": 12.26, "magnetic_order": "antiferromagnetic", "kind_of_order_is_decided_in_this_method": true, "net_moment_μB_per_formula_unit": 0.0, "dimensions_of_bonding": 3, "is_polar": false, "nearest_neighbours_Å": {"P–O": 1.5, "Mn–O": 1.88, "Sr–O": 2.53}, "neighbours": {"Sr": "6 O (2 at 2.53, 2 at 2.55 and 2 at 2.60 Å) [2 more O at 3.23 Å]", "Mn1 and Mn2": "6 O (4 at 1.88 to 1.94 and 2 at 2.24 Å) [MnO₆ octahedron, uneven bonds]", "P1 and P2": "4 O at 1.50 to 1.63 Å", "O1, O5 and O6": "1 P at 1.50 to 1.52 Å and 1 Mn at 1.88 to 1.94 Å (P–O–Mn 135 to 154°)", "O2": "1 P at 1.54 Å, 1 Mn at 1.94 Å (P–O–Mn 130°) and 1 Sr at 2.53 Å", "O3 and O7": "1 P at 1.51 to 1.53 Å, 1 Mn at 2.24 Å (P–O–Mn 123 to 129°) and 1 Sr at 2.55 to 2.60 Å", "O4": "2 P at 1.58 and 1.63 Å (134° apart)"}, "shortest_distances_of_other_pairs_Å": {"Sr–Mn": 3.61}, "lowest_mixture_of_other_formulas": [{"formula": "MnPO4", "space_group": "P2_1/c", "share_of_atoms": 0.571, "formation_energy_eV_per_atom": -2.34, "structure_is_by_analogy": true}, {"formula": "SrP2O6", "space_group": "P2_1/c", "share_of_atoms": 0.429, "formation_energy_eV_per_atom": -2.834, "structure_is_from": "the Materials Project"}], "energy_above_that_mixture_meV_per_atom": -9}, "structure": {"cell": {"a": 4.778, "b": 7.193, "c": 7.953, "alpha": 87.02, "beta": 85.25, "gamma": 71.02}, "sites": [["Sr", "1a", 0, 0, 0], ["Mn", "1b", 0, 0, 0.5], ["Mn", "1e", 0.5, 0.5, 0], ["P", "2i", 0.0284, 0.3776, 0.2411], ["P", "2i", 0.3933, 0.2249, 0.7043], ["O", "2i", 0.0975, 0.1877, 0.342], ["O", "2i", 0.1164, 0.6459, 0.9194], ["O", "2i", 0.1874, 0.1026, 0.7122], ["O", "2i", 0.2007, 0.4503, 0.6556], ["O", "2i", 0.3114, 0.4281, 0.1991], ["O", "2i", 0.3731, 0.8162, 0.4424], ["O", "2i", 0.4883, 0.7757, 0.1228]], "relaxed_in": "r²SCAN+U (U = 1.7 eV on Mn)", "before_relaxation": {"source": "a guess, made by putting other elements into another crystal's structure, and relaxing or resizing it with learned potentials", "space_group": "P-1", "cell": {"a": 4.811, "b": 7.207, "c": 8.046, "alpha": 86.61, "beta": 85.11, "gamma": 71.18}, "sites": [["Sr", "1a", 0, 0, 0], ["Mn", "1b", 0, 0, 0.5], ["Mn", "1e", 0.5, 0.5, 0], ["P", "2i", 0.0153, 0.3813, 0.2436], ["P", "2i", 0.3969, 0.2197, 0.7078], ["O", "2i", 0.08, 0.196, 0.3492], ["O", "2i", 0.1352, 0.6469, 0.9115], ["O", "2i", 0.1937, 0.0969, 0.7147], ["O", "2i", 0.2084, 0.4438, 0.6585], ["O", "2i", 0.2935, 0.4307, 0.1934], ["O", "2i", 0.3695, 0.823, 0.4356], ["O", "2i", 0.4896, 0.7794, 0.1212]]}}, "notes_on_the_results": {"notes": ["Through its 6 O, Sr shares edges with 2 Mn, and corners with 2 Mn and 6 P. Through its 6 O, Mn1 shares corners with 2 Sr and 6 P. Through its 6 O, Mn2 shares edges with 2 Sr, and corners with 6 P. Through its 4 O, P1 shares corners with 1 Sr, 3 Mn and 1 P (P–O–P 134°). Through its 4 O, P2 shares corners with 2 Sr, 3 Mn and 1 P (P–O–P 134°).", "Occupations of the d shells' natural orbitals, out of 1 for each spin, with U = 1.7 eV on Mn: Mn1, majority 1.00, 0.99 × 2, 0.98, 0.38 and minority 0.23, 0.13, 0.08, 0.07, 0.05; Mn2, majority 1.00, 0.99 × 2, 0.98, 0.41 and minority 0.23, 0.14, 0.09, 0.07, 0.04.", "The electrons with a U may settle in several states, and this is the lowest that a search found in this cell."]}, "run_times": {"relaxation_and_ground_state": ["The learned potential PET-OMat, first guess at the structure, which DFT may not use (21 atoms): 12 s on 4 vCPUs (AMD EPYC).", "r²SCAN+U single point, 21 runs (spin-polarised): from 9 s (21 atoms, 48 k-points, light settings) to 66 s (42 atoms, 84 k-points) on 16 vCPUs (AMD EPYC), summing to 6.3 min.", "r²SCAN+U search for the lowest filling of the orbitals, 2 runs (spin-polarised, light settings): 25 s (21 atoms, 12 k-points) and 42 s (42 atoms, 6 k-points) on 4 vCPUs (AMD EPYC).", "r²SCAN+U relaxation (21 atoms, 40 k-points, spin-polarised, 7 steps): 29 s on 16 vCPUs (Intel Xeon).", "r²SCAN+U single point with band energies, 3 runs (42 atoms, 84 k-points, spin-polarised): from 84 s (bands at 67 k-points) to 99 s (bands at 99 k-points) on 16 vCPUs (AMD EPYC), summing to 4.5 min.", "Together these used 3.1 vCPU-hours."]}}